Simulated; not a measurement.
{"formula": "Y3ScS6", "space_group": "P2_1/m", "property": "relaxed structure and formation energy", "method": {"name": "r²SCAN", "program": "dft", "known_error": "On compounds other than oxides and halides in our tests, it missed measured formation enthalpies by 0.06 eV per atom and volumes by 1.6% on average. Its competing phases and elements may have used any of our builds. Put on one zero, their energies agreed within 0.13 meV per atom in nine of ten, but about one magnetic run in fifty ended in another state."}, "notes": ["A learned potential took the relaxation's first steps, and DFT finished it. No distortion of lower symmetry was looked for, except any that an order of spins or orbitals brings, so the crystal may be unstable against one.", "The hull is built from a list of measured and predicted phases of these elements, in the same method. Most of those were relaxed by a learned potential and then loosely by DFT, which in a few left the potential's cell as it was.", "In our tests the cohesive energies of 22 transition metals missed by 0.4 eV per atom on average, and a compound carries its elements' errors in proportion.", "A label such as Y1 counts that element's sites, in the structure's order.", "The formation energy is relative to hcp Y (ferromagnetic in r²SCAN, unlike the real metal; the moments lower that metal by about 40 meV per Y atom), hcp Sc (ferromagnetic in r²SCAN, unlike the real metal; the moments lower that metal by about 40 meV per Sc atom) and orthorhombic S₈.", "The gap in r²SCAN is typically 20 to 30% too narrow, by our tests."], "values": {"formation_energy_eV_per_atom": -2.346, "energy_above_hull_meV_per_atom": 12, "cohesive_energy_eV_per_atom": 5.76, "band_gap_eV": 1.33, "gap_is_direct": true, "least_direct_gap_eV": 1.33, "density_g_per_cm3": 3.77, "volume_Å3_per_atom": 22.19, "magnetic_order": "none", "dimensions_of_bonding": 3, "is_polar": false, "nearest_neighbours_Å": {"Sc–S": 2.54, "Y–S": 2.64}, "neighbours": {"Y1": "8 S at 2.80 to 2.99 Å", "Y2": "6 S at 2.64 to 2.77 Å [YS₆ octahedron, angles 84 to 96°]", "Y3": "7 S at 2.69 to 2.88 Å", "Sc": "6 S at 2.54 to 2.68 Å [ScS₆ octahedron, angles 83 to 99°]", "S1 and S4": "5 Y at 2.77 to 2.96 Å", "S2": "1 Sc at 2.60 Å and 3 Y (2 at 2.71 and 1 at 2.75 Å)", "S3": "4 Y (1 at 2.64, 2 at 2.69 and 1 at 2.81 Å)", "S5": "2 Sc at 2.54 Å and 2 Y at 2.74 and 2.88 Å", "S6": "3 Sc (1 at 2.56 and 2 at 2.68 Å) and 2 Y at 2.99 Å"}, "shortest_distances_of_other_pairs_Å": {"Sc–Sc": 3.79, "Y–Y": 3.82}, "lowest_mixture_of_other_formulas": [{"formula": "Y2S3", "space_group": "Ia-3", "share_of_atoms": 0.667, "formation_energy_eV_per_atom": -2.408, "structure_is_by_analogy": true}, {"formula": "YSc3S6", "space_group": "C2/m", "share_of_atoms": 0.333, "formation_energy_eV_per_atom": -2.26, "structure_is_from": "our own calculations"}], "energy_above_that_mixture_meV_per_atom": 12}, "structure": {"cell": {"a": 10.799, "b": 3.874, "c": 11.169, "beta": 108.26}, "sites": [["Y", "2e", 0.0471, 0.25, 0.1974], ["Y", "2e", 0.4388, 0.25, 0.3343], ["Y", "2e", 0.6845, 0.25, 0.0089], ["Sc", "2e", 0.1538, 0.25, 0.5825], ["S", "2e", 0.1107, 0.25, 0.9585], ["S", "2e", 0.3858, 0.25, 0.56], ["S", "2e", 0.4787, 0.25, 0.1131], ["S", "2e", 0.7447, 0.25, 0.7752], ["S", "2e", 0.8099, 0.25, 0.2633], ["S", "2e", 0.92, 0.25, 0.5908]], "relaxed_in": "r²SCAN", "before_relaxation": {"source": "a guess, made by putting other elements into another crystal's structure, and relaxing or resizing it with learned potentials", "space_group": "P2_1/m", "cell": {"a": 10.822, "b": 3.872, "c": 11.169, "beta": 108.46}, "sites": [["Y", "2e", 0.0467, 0.25, 0.1975], ["Y", "2e", 0.4388, 0.25, 0.3348], ["Y", "2e", 0.6851, 0.25, 0.0084], ["Sc", "2e", 0.154, 0.25, 0.5829], ["S", "2e", 0.1099, 0.25, 0.9582], ["S", "2e", 0.386, 0.25, 0.5596], ["S", "2e", 0.4776, 0.25, 0.1128], ["S", "2e", 0.745, 0.25, 0.7758], ["S", "2e", 0.8088, 0.25, 0.2623], ["S", "2e", 0.9204, 0.25, 0.5908]]}}, "notes_on_the_results": {"notes": ["Through its 8 S, Y1 shares faces with 3 Y, edges with 5 Y and 3 Sc, and corners with 4 Y and 2 Sc. Through its 6 S, Y2 shares edges with 7 Y, and corners with 3 Y (Y–S–Y 140 to 159°) and 3 Sc. Through its 7 S, Y3 shares a face with 1 Y, edges with 8 Y, and corners with 3 Y and 2 Sc. Through its 6 S, Sc shares edges with 3 Y and 4 Sc, and corners with 7 Y.", "The Y₂S₃ in the mixture lies 9 meV per atom below a measured form, which is in space group P2_1/m (COD 4030479).", "Another structure of this formula, one built by analogy with a form of Gd₃ScS₆, in space group Pnnm, lies 1 meV per atom above the crystal, which counts as a tie, and its volume is about 5% smaller.", "The relaxed crystal is itself among the listed phases, one built by analogy with a form of Er₃ScS₆.", "No moments survive from a start with parallel spins.", "The band gap is direct, at Γ."]}, "run_times": {"relaxation_and_ground_state": ["The learned potential PET-MAD, first guess at the structure, which DFT may not use (20 atoms): 10 s on 4 vCPUs (AMD EPYC).", "r²SCAN single point (20 atoms, 24 k-points, spin-polarised): 31 s on 4 vCPUs (AMD EPYC).", "r²SCAN single point (20 atoms, 90 k-points): 9 s on 16 vCPUs (AMD EPYC).", "r²SCAN relaxation (20 atoms, 24 k-points, 6 steps): 14 s on 16 vCPUs (AMD EPYC).", "r²SCAN single point with band energies (20 atoms, 24 k-points, bands at 57 k-points): 17 s on 16 vCPUs (AMD EPYC).", "r²SCAN single point with band energies (20 atoms, 24 k-points, bands at 5 k-points): 14 s on 4 vCPUs (AMD EPYC).", "Together these used 14 vCPU-minutes."]}}